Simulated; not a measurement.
{"material": "Pm-3m Pd₃Sn(111) on I4/mcm Mo₅Si₃(101)", "family": "joints between two conductors", "design": {"substrate": "Mo5Si3", "film": "Pd3Sn", "fit": 1}, "method": "One abrupt interface between two stoichiometric slabs in vacuum, at 0 K, with the film strained to the substrate. Indices are on the axes of each space group's standard setting. Each crystal was relaxed beforehand in r²SCAN+rVV10 in VASP. The learned potential PET-MAD ranked its faces and endings, and with D3 chose the arrangement, and but for magnetic metals and some other magnets set the film's thinning and inner displacements and each slab's far face, which DFT holds as they are. r²SCAN+rVV10 in our DFT code (PAW, 480 eV, dipole correction) relaxed up to 6 Å on each side of the interface, and the same atoms of each slab alone, for up to three pairs of endings. The values are those of the pair with the highest work of separation less the cost of its two cuts, which is the potential's less what the bare slabs gain in DFT.", "check_against_measurements": {"summary": "The works were compared with published values for 30 pairs. The 6 pairs of solid elements, whose values rest on estimated surface energies, were 0.27 J/m² off (root mean square), but the 24 of a metal on a carbide, nitride or boride, mostly measured as liquid drops and then raised by 28% (the median by which the solid metals' calculated surface energies exceed their liquids' measured surface tensions), were 1.3 J/m² too high on average, and their differences hardly beat predicting none (1.15 against 1.26 J/m²). The work functions of 41 faces, nearly all of elements, were 0.31 eV off, and 0.11 eV too low on average. Works between other compounds, and the distance, are unchecked. About a fifth of the library was added after this comparison: most of its magnets, ordered alloys and semimetals, every crystal of over 24 atoms, and those with Pr, Nd or a noble gas.", "properties": {"work of separation": {"bar": "missed, with an error in a change of 1.18 J/m², against a bar of 0.45 and 1.44 for predicting no change", "least_change_taken_as_resolved": "1.45 J/m²"}, "contact potential": {"bar": "missed, with an error in a change of 0.41 eV, against a bar of 0.30 and 0.82 for predicting no change", "least_change_taken_as_resolved": "0.45 eV"}}}, "warnings": ["Nothing tests how far the two crystals would react in time, or whether this interface could be grown. Other faces, endings or oxygen contents can give very different values."], "substrate": {"formula": "Mo5Si3", "space_group": "I4/mcm", "lattice_lengths_A": [9.634, 9.634, 4.892], "face": "(101)", "cells_in_the_ending": 1, "outer_planes_before_relaxing": "Mo, MoSi at 0.5 Å, Mo₂Si at 0.8 Å, Si at 1.1 Å", "on_the_relaxed_bare_face": "each element's outermost atom lies at a depth of 0.0 Å for Mo and 0.2 Å for Si", "bare_work_function_eV": 4.54}, "film": {"formula": "Pd3Sn", "space_group": "Pm-3m", "lattice_lengths_A": [3.993, 3.993, 3.993], "face": "(111)", "cells_in_the_ending": 1, "outer_planes_before_relaxing": "Pd₃Sn, Pd₃Sn at 2.3 Å", "on_the_relaxed_bare_face": "each element's outermost atom lies at a depth of 0.0 Å for Sn and 0.1 Å for Pd", "note": "The lattice lengths are the unstrained crystal's, and the bare levels the strained film's.", "bare_work_function_eV": 4.84}, "fit": "4 cells of Pd₃Sn(111) on 2 of Mo₅Si₃(101), with [1-21] along [010], in 104.1 Å² and 176 atoms; the film is strained by −1.5% and −4.3% in the plane and +2.6% along its normal", "values": {"work_of_separation_J_per_m2": 3.34, "shortest_distance_across_A": 2.42, "contact_potential_eV": 0.3}, "standard_errors": {}, "definitions": {"work_of_separation_J_per_m2": "The energy to part the interface into two relaxed slabs, with the film still strained.", "shortest_distance_across_A": "The shortest distance between an atom of the substrate and one of the film.", "contact_potential_eV": "The film's work function less the substrate's, on the bare faces that join."}, "search": ["the learned potential PET-MAD, with D3's dispersion, relaxed 48 placings of 3 pairs of endings, and has a work of separation of 3.59 J/m² for this one", "Mo₅Si₃ ends, before relaxing and in one cell of its face, in Mo, MoSi at 0.5 Å, Mo₂Si at 0.8 Å, Si at 1.1 Å", "Pd₃Sn ends, before relaxing and in one cell of its face, in Pd₃Sn, Pd₃Sn at 2.3 Å"], "other_endings": ["in the same DFT with Mo₅Si₃ ending in MoSi, Mo₂Si at 0.4 Å, Si at 0.7 Å, Mo at 1.1 Å, which ranks 0.23 J/m² behind: contact potential +0.36 eV and work of separation 3.26 J/m², with a bare work function of 4.48 eV for Mo₅Si₃ and Pd–Si nearest across (its joined cell's furthest atom, of Pd, moved 0.99 Å)", "in the same DFT with Mo₅Si₃ ending in Mo, Mo at 0.7 Å, MoSi at 1.2 Å, Mo₂Si at 1.5 Å, which ranks 0.30 J/m² behind: contact potential +0.57 eV and work of separation 3.19 J/m², with a bare work function of 4.27 eV for Mo₅Si₃ and Pd–Si nearest across (its joined cell's furthest atom, of Pd, moved 0.92 Å)"], "bonding": "shortest distance across 2.42 Å (Pd–Si, the film's atom first); contacts within 1.17 times their covalent radii and 0.7 Å of both atoms' shortest: Pd–Si 11.5 per nm² at 2.42–2.75 Å, Pd–Mo 20.2 per nm² at 2.57–3.12 Å, Sn–Mo 5.8 per nm² at 2.84–3.13 Å, Sn–Si 1.9 per nm² at 2.85–2.92 Å", "structure": {"cell_A": [[-6.411, 7.19, 0.0], [-8.064, -7.19, 0.0], [0.0, 0.0, 38.4]], "symbols": "Mo Si Mo Mo Si Mo Si Mo Mo Si Mo Mo Si Mo Si Mo Mo Si Mo Mo Si Mo Si Mo Mo Si Mo Mo Si Mo Si Mo Mo Si Mo Mo Si Mo Si Mo Mo Si Mo Mo Si Mo Si Mo Mo Si Mo Mo Si Mo Si Mo Mo Si Mo Mo Si Mo Si Mo Mo Si Mo Mo Si Mo Si Mo Mo Si Mo Mo Si Mo Si Mo Mo Si Mo Mo Si Mo Si Mo Mo Si Mo Mo Si Mo Si Mo Pd Pd Pd Sn Pd Pd Pd Sn Pd Pd Pd Sn Pd Pd Pd Sn Pd Pd Pd Sn Pd Pd Pd Sn Pd Pd Pd Sn Pd Pd Pd Sn Pd Pd Pd Sn Pd Pd Pd Sn Pd Pd Pd Sn Pd Pd Pd Sn Pd Pd Pd Sn Pd Pd Pd Sn Pd Pd Pd Sn Pd Pd Pd Sn Pd Pd Pd Sn Pd Pd Pd Sn Pd Pd Pd Sn Pd Pd Pd Sn", "substrate_atoms": 96, "positions_from_the_learned_potential_A": [[-11.38, -0.78, 7.6], [-6.41, 2.88, 7.8], [-8.54, -2.06, 8.05], [-6.59, 0.38, 7.96], [-10.78, -3.25, 7.83], [-4.11, 1.82, 8.34], [-1.98, 0.38, 8.19], [-5.03, 4.8, 8.76], [-9.27, -4.69, 9.37], [-12.24, -0.18, 9.92], [-10.22, -1.67, 10.04], [-7.56, -0.26, 10.12], [-3.49, 3.35, 10.2], [-5.86, 2.19, 10.35], [-7.97, -2.83, 10.53], [-2.98, 0.91, 10.95], [-4.89, 5.0, 11.58], [-8.79, -5.67, 11.98], [-10.06, -3.51, 12.23], [-8.38, -1.01, 12.35], [-4.33, 2.59, 12.37], [-5.7, 0.38, 12.46], [-10.93, -1.14, 12.71], [-6.69, 3.38, 13.1], [-2.83, 1.04, 13.77], [-5.82, 5.56, 14.17], [-3.8, 4.05, 14.41], [-9.21, -1.76, 14.53], [-5.18, 1.85, 14.52], [-8.34, -6.44, 14.64], [-9.61, -4.29, 14.89], [-11.87, -0.57, 15.29], [-6.53, 3.53, 15.93], [-2.38, 0.04, 16.36], [-3.65, 2.22, 16.54], [-10.0, -2.51, 16.77], [-6.0, 1.1, 16.68], [-6.52, 6.11, 16.77], [-4.48, 4.6, 16.93], [-9.15, -5.26, 17.41], [-11.73, -0.4, 18.13], [-8.42, -3.23, 18.77], [-5.41, 2.59, 18.65], [-11.0, -3.16, 18.96], [-6.8, 0.44, 18.93], [-9.06, -0.78, 18.86], [-3.09, 1.45, 19.07], [-5.5, 5.13, 19.22], [-4.14, -0.78, 7.6], [-7.24, -4.31, 7.8], [-7.71, 5.13, 8.05], [-13.83, 0.38, 7.96], [-9.95, 3.94, 7.83], [-11.35, 1.82, 8.34], [-9.22, 0.38, 8.19], [-5.86, -2.39, 8.76], [-8.44, 2.5, 9.37], [-5.0, -0.18, 9.92], [-2.98, -1.67, 10.04], [-0.32, -0.26, 10.12], [-4.32, -3.84, 10.2], [-6.68, -5.0, 10.35], [-7.14, 4.36, 10.53], [-10.22, 0.91, 10.95], [-5.72, -2.19, 11.58], [-7.96, 1.52, 11.98], [-9.23, 3.68, 12.23], [-1.14, -1.01, 12.35], [-11.57, 2.59, 12.37], [-12.94, 0.38, 12.46], [-3.7, -1.14, 12.71], [-7.51, -3.81, 13.1], [-10.07, 1.04, 13.77], [-6.65, -1.63, 14.17], [-4.63, -3.15, 14.41], [-1.97, -1.75, 14.52], [-6.01, -5.34, 14.53], [-7.52, 0.75, 14.63], [-8.79, 2.9, 14.88], [-4.63, -0.56, 15.27], [-7.36, -3.66, 15.95], [-9.64, 0.03, 16.35], [-10.89, 2.21, 16.57], [-9.2, 4.68, 16.73], [-6.83, -6.09, 16.71], [-7.34, -1.08, 16.76], [-5.32, -2.61, 16.96], [-8.35, 1.89, 17.38], [-4.49, -0.4, 18.08], [-7.57, 3.97, 18.56], [-6.26, -4.65, 18.73], [-3.74, -3.13, 18.94], [-7.67, -6.8, 18.96], [-1.85, -0.81, 18.88], [-10.34, 1.49, 19.13], [-6.32, -2.02, 19.22], [-5.94, -0.48, 30.64], [-3.33, -1.38, 30.64], [-3.92, 1.32, 30.64], [-1.31, 0.42, 30.8], [-2.85, 0.13, 28.34], [-5.48, 1.04, 28.34], [-4.88, -1.67, 28.34], [-7.49, -0.77, 28.36], [-7.85, -6.45, 26.0], [-2.4, 1.64, 26.0], [-1.8, -1.05, 26.0], [-4.42, -0.15, 26.0], [-5.97, -0.43, 23.61], [-3.35, -1.33, 23.67], [-3.98, 1.37, 23.63], [-1.36, 0.48, 23.62], [-2.89, 0.27, 21.27], [-5.55, 0.98, 20.99], [-4.8, -1.65, 21.3], [-3.56, 2.89, 21.45], [-9.97, -4.07, 30.64], [-7.36, -4.97, 30.64], [-7.95, -2.28, 30.64], [-5.34, -3.17, 30.8], [-6.88, -3.46, 28.34], [-9.51, -2.56, 28.34], [-8.91, -5.27, 28.34], [-3.46, 2.83, 28.36], [-3.82, -2.85, 26.0], [-6.43, -1.95, 26.0], [-5.84, -4.65, 26.0], [-8.45, -3.75, 26.0], [-9.99, -4.05, 23.6], [-7.42, -4.96, 23.68], [-8.0, -2.25, 23.68], [-5.36, -3.14, 23.65], [-6.96, -3.49, 21.38], [-9.49, -2.56, 21.19], [-8.97, -5.17, 20.25], [-7.57, -0.71, 21.46], [-11.16, 1.32, 30.64], [-8.55, 0.42, 30.64], [-9.14, 3.12, 30.64], [-6.53, 2.22, 30.8], [-8.07, 1.93, 28.34], [-10.7, 2.84, 28.34], [-10.1, 0.12, 28.34], [-12.71, 1.03, 28.36], [-5.01, 2.54, 26.0], [-7.62, 3.44, 26.0], [-7.03, 0.74, 26.0], [-9.64, 1.64, 26.0], [-11.18, 1.37, 23.67], [-8.58, 0.49, 23.66], [-9.14, 3.16, 23.56], [-6.57, 2.23, 23.66], [-8.15, 2.08, 20.21], [-10.75, 2.82, 21.26], [-10.08, 0.2, 21.29], [-8.66, 4.68, 21.33], [-7.13, 4.92, 30.64], [-4.51, 4.01, 30.64], [-13.17, -0.48, 30.64], [-10.56, -1.38, 30.8], [-12.11, -1.66, 28.34], [-6.67, 6.43, 28.34], [-6.07, 3.72, 28.34], [-8.68, 4.63, 28.36], [-9.04, -1.05, 26.0], [-11.65, -0.15, 26.0], [-11.06, -2.85, 26.0], [-5.61, 5.24, 26.0], [-7.16, 4.98, 23.65], [-4.55, 4.08, 23.69], [-13.2, -0.43, 23.64], [-10.57, -1.34, 23.67], [-12.08, -1.6, 21.28], [-6.67, 6.52, 21.26], [-6.15, 3.67, 21.39], [-12.75, 1.09, 21.38]], "relaxed_positions_A": [[-11.38, -0.78, 7.6], [-6.41, 2.88, 7.8], [-8.54, -2.06, 8.05], [-6.59, 0.38, 7.96], [-10.78, -3.25, 7.83], [-4.11, 1.82, 8.34], [-1.98, 0.38, 8.19], [-5.03, 4.8, 8.76], [-9.27, -4.69, 9.37], [-12.24, -0.18, 9.92], [-10.22, -1.67, 10.04], [-7.56, -0.26, 10.12], [-3.49, 3.35, 10.2], [-5.86, 2.19, 10.35], [-7.97, -2.83, 10.53], [-2.98, 0.91, 10.95], [-4.89, 5.0, 11.58], [-8.79, -5.67, 11.98], [-10.06, -3.51, 12.23], [-8.38, -1.01, 12.35], [-4.33, 2.59, 12.37], [-5.7, 0.38, 12.46], [-10.93, -1.14, 12.71], [-6.69, 3.38, 13.1], [-2.83, 1.04, 13.77], [-5.82, 5.56, 14.17], [-3.8, 4.05, 14.42], [-9.21, -1.76, 14.55], [-5.18, 1.85, 14.53], [-8.35, -6.43, 14.64], [-9.62, -4.26, 14.9], [-11.85, -0.57, 15.27], [-6.52, 3.54, 15.94], [-2.38, 0.01, 16.39], [-3.62, 2.21, 16.56], [-10.0, -2.51, 16.81], [-5.99, 1.11, 16.71], [-6.48, 6.09, 16.75], [-4.47, 4.58, 16.99], [-9.14, -5.28, 17.41], [-11.71, -0.41, 18.16], [-8.43, -3.23, 18.78], [-5.45, 2.64, 18.68], [-11.01, -3.16, 19.03], [-6.79, 0.44, 18.94], [-9.03, -0.78, 18.9], [-3.11, 1.46, 19.13], [-5.47, 5.15, 19.32], [-4.14, -0.78, 7.6], [-7.24, -4.31, 7.8], [-7.71, 5.13, 8.05], [-13.83, 0.38, 7.96], [-9.95, 3.94, 7.83], [-11.35, 1.82, 8.34], [-9.22, 0.38, 8.19], [-5.86, -2.39, 8.76], [-8.44, 2.5, 9.37], [-5.0, -0.18, 9.92], [-2.98, -1.67, 10.04], [-0.32, -0.26, 10.12], [-4.32, -3.84, 10.2], [-6.68, -5.0, 10.35], [-7.14, 4.36, 10.53], [-10.22, 0.91, 10.95], [-5.72, -2.19, 11.58], [-7.96, 1.52, 11.98], [-9.23, 3.68, 12.23], [-1.14, -1.01, 12.35], [-11.57, 2.59, 12.37], [-12.94, 0.38, 12.46], [-3.7, -1.14, 12.71], [-7.51, -3.81, 13.1], [-10.07, 1.04, 13.77], [-6.65, -1.63, 14.17], [-4.63, -3.14, 14.42], [-1.97, -1.75, 14.54], [-6.01, -5.34, 14.54], [-7.53, 0.76, 14.63], [-8.79, 2.92, 14.89], [-4.62, -0.56, 15.26], [-7.36, -3.65, 15.96], [-9.62, -0.0, 16.39], [-10.88, 2.2, 16.57], [-9.22, 4.7, 16.75], [-6.81, -6.1, 16.73], [-7.3, -1.09, 16.73], [-5.32, -2.63, 17.02], [-8.34, 1.9, 17.39], [-4.48, -0.4, 18.12], [-7.56, 4.0, 18.55], [-6.28, -4.6, 18.72], [-3.73, -3.1, 19.01], [-7.64, -6.8, 18.98], [-1.82, -0.8, 18.91], [-10.35, 1.51, 19.2], [-6.32, -2.01, 19.28], [-5.92, -0.46, 30.75], [-3.31, -1.37, 30.75], [-3.9, 1.33, 30.75], [-1.29, 0.44, 30.91], [-2.84, 0.15, 28.45], [-5.46, 1.05, 28.45], [-4.86, -1.66, 28.45], [-7.47, -0.75, 28.47], [-7.84, -6.43, 26.11], [-2.38, 1.66, 26.11], [-1.79, -1.04, 26.11], [-4.4, -0.14, 26.11], [-5.95, -0.42, 23.68], [-3.34, -1.32, 23.75], [-3.96, 1.37, 23.73], [-1.35, 0.48, 23.76], [-2.85, 0.29, 21.34], [-5.52, 0.95, 20.96], [-4.78, -1.65, 21.36], [-3.54, 2.88, 21.56], [-9.95, -4.06, 30.75], [-7.34, -4.96, 30.75], [-7.94, -2.26, 30.75], [-5.33, -3.16, 30.91], [-6.87, -3.45, 28.45], [-9.49, -2.54, 28.45], [-8.9, -5.25, 28.45], [-3.44, 2.84, 28.47], [-3.81, -2.84, 26.11], [-6.42, -1.94, 26.11], [-5.82, -4.64, 26.11], [-8.43, -3.74, 26.11], [-9.98, -4.02, 23.69], [-7.4, -4.94, 23.77], [-7.98, -2.24, 23.75], [-5.35, -3.13, 23.75], [-6.94, -3.5, 21.43], [-9.48, -2.58, 21.23], [-8.96, -5.19, 20.21], [-7.55, -0.69, 21.55], [-11.14, 1.33, 30.75], [-8.53, 0.43, 30.75], [-9.12, 3.13, 30.75], [-6.51, 2.23, 30.91], [-8.06, 1.94, 28.45], [-10.68, 2.85, 28.45], [-10.09, 0.14, 28.45], [-12.69, 1.05, 28.47], [-4.99, 2.56, 26.11], [-7.61, 3.45, 26.11], [-7.01, 0.76, 26.11], [-9.62, 1.66, 26.11], [-11.17, 1.38, 23.75], [-8.57, 0.5, 23.73], [-9.14, 3.18, 23.65], [-6.56, 2.25, 23.8], [-8.12, 2.09, 20.19], [-10.7, 2.83, 21.33], [-10.07, 0.19, 21.31], [-8.62, 4.68, 21.4], [-7.11, 4.93, 30.75], [-4.5, 4.03, 30.75], [-13.16, -0.46, 30.75], [-10.55, -1.36, 30.91], [-12.09, -1.65, 28.45], [-6.65, 6.45, 28.45], [-6.05, 3.73, 28.45], [-8.66, 4.64, 28.47], [-9.03, -1.04, 26.11], [-11.64, -0.14, 26.11], [-11.04, -2.84, 26.11], [-5.59, 5.25, 26.11], [-7.15, 4.98, 23.73], [-4.54, 4.1, 23.79], [-13.19, -0.41, 23.74], [-10.56, -1.33, 23.8], [-12.08, -1.61, 21.39], [-6.64, 6.53, 21.34], [-6.13, 3.64, 21.48], [-12.73, 1.11, 21.48]], "largest_force_eV_per_A": 0.053}, "run_times": ["structure search with the learned potential PET-MAD and D3 (176 atoms): 367 s on 16 vCPUs (AMD EPYC).", "r²SCAN+rVV10 relaxation of a slab in our DFT code, 7 runs (80 to 176 atoms): 123 to 703 s each on 16 vCPUs (AMD EPYC, Intel Xeon).", "r²SCAN+rVV10 single point of a slab in our DFT code, 3 runs (176 atoms): 278 to 512 s each on 60 vCPUs (AMD EPYC, Intel Xeon).", "r²SCAN+rVV10 single point of a slab in our DFT code, 4 runs (80 to 96 atoms): 78 to 134 s each on 16 vCPUs (AMD EPYC)."]}